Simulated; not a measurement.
{"formula": "SiS2", "space_group": "Ibam", "property": "relaxed structure and ground state", "method": {"name": "vdW-DF2", "program": "VASP 6.6.1", "in_general": "The crystal is relaxed with density functional theory in VASP, a plane-wave PAW code, using vdW-DF2, a nonlocal van der Waals functional, with spin. DFT starts from a learned potential's guess (PET-MAD or PET-OMat) where that lies near the starting structure, and from the starting structure too where the guess goes far. A few collinear magnetic orders are tried wherever a moment survives, and the relaxation keeps the starting symmetry unless such an order lowers it. All this is at 0 K, for perfectly ordered crystals, without zero-point energy, spin–orbit coupling or a Hubbard U. VASP gives the energies, forces and stresses, and our own optimiser moves the atoms and the cell, with the stress corrected for the finite cutoff."}, "values": {"volume_Å3_per_atom": 26.47, "density_g_per_cm3": 1.93, "formation_energy_eV_per_atom": -0.648, "band_gap_eV": 2.56, "least_direct_gap_eV": 2.84, "magnetic_order": "none"}, "structure": {"cell": {"a": 5.612, "b": 9.927, "c": 5.702}, "sites": [["Si", "4a", 0, 0, 0.25], ["S", "8j", 0.2087, 0.1157, 0]], "relaxed_in": "vdW-DF2", "starting_structure": "a measured one from the Crystallography Open Database", "before_relaxation": {"space_group": "Ibam", "cell": {"a": 5.6, "b": 9.55, "c": 5.53}, "sites": [["Si", "4a", 0, 0, 0.25], ["S", "8j", 0.208, 0.119, 0]]}}, "measured": ["Measured at an unlisted temperature: a = 5.600 Å, b = 9.550 Å and c = 5.530 Å (Zintl and Loosen, Zeitschrift für Physikalische Chemie, 1935; COD 1010272). Cells that old were often given in kX units, and so may be 0.2% too short. The relaxed volume is 7.4% larger. In the measured cell, the relaxed fractional coordinates put every atom within 0.04 Å of its measured place."], "notes_on_the_results": {"notes": ["Relaxed SiS₂: space group Ibam, 6 atoms in the primitive cell, 26.47 Å³ per atom, 1.93 g/cm³", "Neighbours: Si has 4 S at 2.17 Å [SiS₄ tetrahedron, angles 98 to 116°]. S has 2 Si at 2.17 Å (82° apart). The shortest Si–Si distance is 2.85 Å.", "The strongest bonds, judged by their lengths, form chains, and the shortest contact between those is S–S at 3.87 Å.", "DFT ends in this structure both from the starting structure and from a learned potential's guess.", "Formation energy: −0.648 eV per atom, from Si (space group Fd-3m) and orthorhombic S₈ (space group Fddd).", "Magnetism: no moments survive from a start with parallel spins.", "Band gap (vdW-DF2): 2.56 eV, indirect, from a point near k = (0.54, 0, 0) to the zone-boundary point k = (0, 1, 0). The least direct gap is 2.84 eV, at the zone-boundary point k = (0, 1, 0). Here k is in the reciprocal axes of the conventional cell."]}, "run_times": {"this_calculation": ["VASP, vdW-DF2 single point, 2 runs (6 atoms, 32 k-points, spin-polarised, light settings): 22 to 23 s each on 16 vCPUs (AMD EPYC).", "The learned potential PET-OMat, finite-difference Hessian to precondition DFT's relaxation, 3 runs (6 atoms): 8 to 10 s each on 4 vCPUs (AMD EPYC), summing to 27 s.", "VASP, vdW-DF2 relaxation, 3 runs (6 atoms): from 84 s (3×3×3 k-mesh, 4 steps) to 99 s (32 k-points, 6 steps) on 16 vCPUs (AMD EPYC), summing to 4.5 min.", "VASP, vdW-DF2 single point with band energies (6 atoms, 72 k-points, bands at 98 k-points): 44 s on 16 vCPUs (Intel Xeon).", "Together these used 98 vCPU-minutes."]}}